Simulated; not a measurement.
{"material": "amorphous Si₅₈Al₃₂B₁₀ oxide", "family": "silicate glasses and oxynitrides", "design": {"base": "Si", "second": "Al", "second_percent": 32, "third": "B", "third_percent": 10, "fourth": null, "fourth_percent": 0, "nitrogen": 0}, "nominal_atomic_percent": {"Al": 11.47, "B": 3.58, "O": 64.16, "Si": 20.79}, "method": "One cell of this glass, which learned potentials quenched from the melt and DFT then relaxed. One cell's values scatter about the glass's. Springs kept the hot anions from pairing. So fast a quench leaves more disorder than a real glass has, and the composition may really crystallise or unmix. VASP then calculated the cells in r²SCAN+rVV10 at one k-point, without spin. A learned potential proposes how the ions follow a strain or a field, and directions in which it slides are pinned. That can leave one cell's modulus a fifth too high. The moduli are Voigt's averages, an upper bound. Neighbours are counted within 1.32 times the cation's usual distance to its three nearest anions, and their means are over the cations. The mean bond length averages each kind of bond's median. The formation energy is from the elements' crystals and molecules, with no correction. The electrons' responses are plain r²SCAN's. The spectrum is of independent electrons on a finer mesh, with the empty bands raised by HSE06's shift. Tauc's line is fitted where α is 30,000 to 200,000 per cm, and no gap is given where it ends well below the cells' lowest transitions. The index is at 633 nm, from ε∞ in a finite field, with that spectrum's dispersion.", "check_against_measurements": {"summary": "Against measurements on dense films and bulk glasses of oxides and oxynitrides, this method's mean error, and its root-mean-square error in a change, were: density 1% low and 5% (45 cases); Young's modulus 18% low and 21% (29 cases); index 1% high and 3% (34 cases); dielectric constant κ 3% low and 37% (76 cases); Tauc gap 13% low and 23% (31 cases, and 1 with no value). Over amorphous materials of all sorts, they were 1% high and 2% for 50 bond lengths, and 1% high and 13% for 53 coordination numbers. No formation energy or thermal conductivity was compared.", "properties": {"density": {"bar": "met", "least_change_taken_as_resolved": "12%"}, "Young's modulus": {"bar": "missed, with an error in a change of 21% (23% among films), against a bar of 11% and 64% for predicting no change", "least_change_taken_as_resolved": "26%"}, "refractive index": {"bar": "missed, with an error in a change of 4.1% among films, against a bar of 3.5% and 19% for predicting no change", "least_change_taken_as_resolved": "7%"}, "dielectric constant κ": {"bar": "missed, with an error in a change of 37% (45% among films), against a bar of 15% and 90% for predicting no change", "least_change_taken_as_resolved": "57%"}, "Tauc gap": {"bar": "missed, with an error in a change of 23%, against a bar of 9% and 39% for predicting no change", "least_change_taken_as_resolved": "26%"}, "mean bond length": {"bar": "missed, with an error in a change of 2.7% among films, against a bar of 2% and 22% for predicting no change", "least_change_taken_as_resolved": "4%"}, "mean coordination number": {"bar": "missed, with an error in a change of 13% (15% among films), against a bar of 10% and 69% for predicting no change", "least_change_taken_as_resolved": "17%"}}}, "atoms_in_the_cell": {"Al": 11, "B": 3, "O": 63, "Si": 21}, "density_g_per_cm3": 2.415, "youngs_modulus_gpa": 91.353, "mean_coordination": 4.114, "mean_bond_length_angstrom": 1.675, "formation_energy_ev_per_atom": -2.98, "static_dielectric_constant": 4.898, "refractive_index": 1.515, "tauc_gap_ev": 6.996, "bulk_modulus_gpa": 62.996, "shear_modulus_gpa": 36.3, "electronic_dielectric_constant": 2.269, "hse06_gap_between_levels_at_gamma_ev": 6.079, "failures": [], "structure_from_the_learned_potential": {"cubic_cell_side_angstrom": 11.001, "positions_angstrom": {"Al": [[2.532, 2.136, 1.718], [1.358, 10.027, 1.799], [3.322, 5.175, 0.833], [4.983, 7.305, 1.421], [5.818, 0.846, 8.154], [5.507, 3.83, 7.27], [6.826, 1.891, 5.795], [6.82, 0.715, 3.131], [1.95, 9.261, 10.189], [1.45, 4.088, 3.241], [9.939, 1.648, 4.09]], "B": [[4.136, 9.833, 8.271], [2.734, 8.061, 1.909], [6.541, 3.582, 3.252]], "O": [[6.04, 3.168, 10.99], [0.341, 1.882, 9.695], [2.623, 7.606, 4.904], [9.252, 3.117, 8.542], [3.031, 0.485, 5.205], [2.876, 5.107, 10.205], [6.156, 1.093, 1.58], [0.937, 7.912, 9.842], [5.759, 0.636, 4.965], [9.678, 0.681, 0.358], [2.669, 4.97, 7.615], [4.813, 8.07, 10.888], [9.448, 6.967, 9.74], [7.219, 5.805, 4.758], [1.495, 8.259, 2.716], [2.317, 0.273, 2.664], [1.088, 10.675, 10.977], [9.683, 5.786, 4.123], [7.416, 0.562, 7.285], [5.609, 0.915, 9.843], [2.96, 9.77, 8.867], [8.472, 7.995, 3.536], [10.158, 0.886, 7.622], [3.162, 6.754, 1.567], [10.679, 8.183, 7.639], [4.943, 4.299, 8.792], [1.214, 5.8, 3.53], [8.022, 5.384, 8.224], [10.751, 3.428, 3.965], [2.508, 8.998, 0.855], [4.558, 9.303, 5.222], [5.278, 9.157, 8.529], [6.962, 2.47, 3.968], [9.455, 4.207, 6.179], [8.748, 1.416, 5.449], [5.155, 5.428, 1.001], [2.427, 4.012, 1.765], [4.985, 6.844, 4.205], [4.275, 6.805, 8.655], [2.301, 2.53, 3.627], [7.222, 3.438, 6.778], [0.425, 0.87, 4.548], [0.85, 1.954, 1.239], [5.053, 5.039, 6.145], [3.937, 8.546, 2.704], [0.76, 5.103, 5.841], [0.243, 5.705, 8.379], [8.368, 9.605, 1.399], [3.838, 1.833, 0.658], [8.807, 0.873, 2.875], [4.476, 10.852, 7.291], [7.616, 5.321, 10.869], [0.694, 3.177, 7.545], [6.75, 9.984, 3.322], [10.742, 10.252, 2.309], [9.397, 9.909, 6.141], [6.576, 7.648, 1.92], [0.094, 8.051, 4.98], [5.44, 4.27, 3.699], [5.342, 2.111, 6.998], [7.187, 4.002, 2.131], [6.859, 7.348, 9.365], [8.813, 7.376, 6.029]], "Si": [[0.227, 1.074, 0.06], [4.024, 8.117, 4.292], [9.387, 10.809, 1.705], [5.638, 5.495, 4.758], [10.045, 8.41, 6.188], [10.623, 2.267, 8.338], [5.406, 1.683, 0.276], [8.955, 0.346, 6.701], [7.474, 8.808, 2.522], [8.001, 6.261, 9.599], [4.471, 10.866, 5.594], [10.42, 4.682, 5.009], [8.476, 6.776, 4.56], [1.955, 0.983, 4.105], [8.531, 4.085, 7.473], [6.509, 4.504, 0.719], [1.108, 4.749, 7.404], [1.253, 7.336, 4.08], [3.691, 5.303, 8.85], [10.849, 7.199, 8.934], [5.31, 7.789, 9.422]]}}, "structure_relaxed_by_dft": {"cubic_cell_side_angstrom": 10.983, "positions_angstrom": {"Al": [[2.526, 2.127, 1.72], [1.345, 10.004, 1.803], [3.315, 5.168, 0.829], [4.97, 7.29, 1.422], [5.82, 0.834, 8.14], [5.498, 3.816, 7.263], [6.828, 1.895, 5.785], [6.804, 0.718, 3.143], [1.944, 9.253, 10.176], [1.43, 4.078, 3.203], [9.917, 1.65, 4.08]], "B": [[4.119, 9.827, 8.262], [2.728, 8.05, 1.903], [6.524, 3.582, 3.241]], "O": [[6.041, 3.153, 10.97], [0.348, 1.891, 9.686], [2.616, 7.582, 4.889], [9.246, 3.107, 8.522], [3.026, 0.497, 5.201], [2.87, 5.132, 10.181], [6.153, 1.085, 1.586], [0.954, 7.889, 9.832], [5.756, 0.639, 4.957], [9.647, 0.683, 0.351], [2.677, 4.965, 7.596], [4.799, 8.055, 10.87], [9.444, 6.964, 9.738], [7.21, 5.759, 4.735], [1.485, 8.256, 2.713], [2.303, 0.274, 2.664], [1.077, 10.658, 10.963], [9.665, 5.774, 4.101], [7.41, 0.55, 7.286], [5.608, 0.9, 9.83], [2.937, 9.759, 8.844], [8.449, 7.979, 3.539], [10.162, 0.873, 7.602], [3.156, 6.739, 1.573], [10.666, 8.161, 7.63], [4.952, 4.303, 8.787], [1.198, 5.78, 3.516], [8.03, 5.389, 8.206], [10.73, 3.418, 3.94], [2.505, 8.99, 0.853], [4.537, 9.294, 5.224], [5.271, 9.166, 8.532], [6.945, 2.478, 3.97], [9.445, 4.194, 6.158], [8.731, 1.413, 5.443], [5.145, 5.42, 0.988], [2.426, 3.998, 1.748], [4.992, 6.841, 4.209], [4.284, 6.807, 8.617], [2.287, 2.534, 3.621], [7.213, 3.431, 6.775], [0.414, 0.873, 4.557], [0.834, 1.954, 1.259], [5.044, 5.012, 6.131], [3.936, 8.534, 2.701], [0.763, 5.102, 5.829], [0.242, 5.683, 8.369], [8.338, 9.586, 1.39], [3.834, 1.824, 0.664], [8.782, 0.88, 2.872], [4.469, 10.841, 7.28], [7.609, 5.317, 10.847], [0.705, 3.165, 7.517], [6.745, 9.969, 3.338], [10.71, 10.236, 2.305], [9.372, 9.88, 6.124], [6.559, 7.63, 1.921], [0.088, 8.029, 4.971], [5.405, 4.262, 3.672], [5.339, 2.101, 6.987], [7.181, 4.009, 2.128], [6.857, 7.349, 9.348], [8.794, 7.339, 6.027]], "Si": [[0.218, 1.079, 0.067], [4.021, 8.103, 4.29], [9.353, 10.795, 1.7], [5.623, 5.475, 4.743], [10.021, 8.384, 6.181], [10.619, 2.258, 8.319], [5.402, 1.669, 0.28], [8.944, 0.336, 6.692], [7.454, 8.791, 2.526], [7.999, 6.259, 9.581], [4.465, 10.858, 5.59], [10.411, 4.678, 4.989], [8.454, 6.75, 4.551], [1.944, 0.989, 4.107], [8.525, 4.082, 7.456], [6.504, 4.495, 0.712], [1.115, 4.74, 7.388], [1.241, 7.316, 4.066], [3.695, 5.306, 8.829], [10.844, 7.18, 8.924], [5.309, 7.786, 9.404]]}}, "run_times": ["melt and quench on the learned potential PET-MAD-S 1.6 (with VASP's single points, to correct its pressure), 5 runs (98 to 103 atoms): 6,030 to 6,583 s each on 4 vCPUs (AMD EPYC).", "r²SCAN+rVV10 relaxation in VASP, 6 runs (98 to 103 atoms): 253 to 822 s each on 16 vCPUs (AMD EPYC).", "r²SCAN response to a field in VASP, 4 runs (98 to 103 atoms): 1,237 to 1,717 s each on 16 vCPUs (AMD EPYC).", "r²SCAN+rVV10 force constants in VASP, 4 runs (98 to 103 atoms): 486 to 908 s each on 16 vCPUs (AMD EPYC).", "r²SCAN+rVV10 elastic constants in VASP, 6 runs (98 to 103 atoms): 692 to 1,243 s each on 16 vCPUs (AMD EPYC).", "HSE06 levels in VASP, 4 runs (98 to 103 atoms): 130 to 154 s each on 16 vCPUs (AMD EPYC).", "r²SCAN optical spectrum in VASP, 4 runs (98 to 103 atoms): 426 to 806 s each on 16 vCPUs (AMD EPYC, Intel Xeon).", "melt and quench on the learned potential PET-MAD-S 1.6 (98 atoms): 6,673 s on 4 vCPUs (AMD EPYC).", "r²SCAN response to a field in VASP (again, by damped steps, as the Born charges had missed their sum rule) (98 atoms): 2,227 s on 16 vCPUs (AMD EPYC)."]}